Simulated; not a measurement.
{"formula": "AgSnAsTe3", "space_group": "P2_1/m", "property": "Seebeck coefficient against doping and temperature", "of": {"carriers": "holes"}, "method": {"name": "Boltzmann equation at a constant relaxation time, on HSE06's bands with spin–orbit coupling, as our own script fitted them to its levels and r²SCAN's", "program": "The DFT code and BoltzTraP2 26.3.1", "known_error": "In our tests on 16 doped crystals with gaps under 1 eV in r²SCAN, it missed 66 measured coefficients by 20 μV/K in the median, and nine in ten by under 70. Our checks add no k-points between the lines that a note describes, so a value can occasionally be off by several times what they show, above all where many bands cross near an edge, as in a supercell."}, "notes": ["The undoped values hang on the gap, and the coefficient above all on the assumption that electrons and holes have the same relaxation time. At 300 K they hold only for a perfect crystal, since a real one's defects can outnumber so few carriers.", "Each mass is that of one parabolic band with as many holes and the same conductivity or Seebeck coefficient. Those are of the holes alone, and count the undoped crystal's own among them.", "The values without an axis are for grains of all orientations side by side. In so low a symmetry the axes are the conductivity's principal ones, which are found anew at each doping and temperature.", "While one sign of carrier conducts, the coefficient depends on how the relaxation time changes with energy, and not on its length. The second set of values has scattering in proportion to the density of states, which in doped crystals missed measurements by more, nearly always falling short, and sometimes had the wrong sign.", "The highest power factor is sought among the dopings of 10¹⁷ to 10²¹ per cm³ that give the coefficient the carriers' own sign, and leave the Fermi level within 0.5 eV of the gap.", "Doping only moves the Fermi level in the static crystal's bands, which is crude at 10²¹ per cm³. Phonon drag and polarons are left out, and whether the crystal can be so doped or so heated isn't calculated.", "The remaining notes are on the crystal's structure and ground state.", "r²SCAN+rVV10 puts Cu's and Ag's filled d levels too high, so such a compound's gap is typically 0.6 to 1.1 eV too narrow, and can close."], "caution": "Some of these results are doubtful; see the notes after them.", "values": {"net_doping_per_cm3": [1e+18, 1e+19, 1e+20, 1e+21], "seebeck_coefficient_microvolt_per_K": {"300 K": [530, 336, 169, 27], "600 K": [285, 428, 243, 71], "900 K": [-77, 139, 280, 112]}, "seebeck_coefficient_with_scattering_by_density_of_states_microvolt_per_K": {"300 K": [428, 234, 76, 26], "600 K": [149, 344, 169, 46], "900 K": [-140, 39, 215, 72]}, "seebeck_coefficient_by_axis_microvolt_per_K": {"best conducting": {"300 K": [533, 339, 169, 27], "600 K": [450, 431, 241, 67], "900 K": [103, 273, 281, 106]}, "second": {"300 K": [530, 337, 173, 33], "600 K": [25, 427, 252, 84], "900 K": [-246, -45, 283, 128]}, "third": {"300 K": [512, 319, 156, 10], "600 K": [68, 406, 230, 68], "900 K": [-229, -38, 263, 116]}}, "conductivity_over_relaxation_time_1e18_per_ohm_m_s": {"300 K": [0.086, 0.84, 7.4, 39], "600 K": [0.099, 0.58, 5.4, 34], "900 K": [0.85, 0.9, 4.2, 31]}, "conductivity_over_relaxation_time_by_axis_1e18_per_ohm_m_s": {"best conducting": {"300 K": [0.18, 1.8, 16, 81], "600 K": [0.18, 1.2, 11, 71], "900 K": [1.2, 1.6, 8.8, 63]}, "second": {"300 K": [0.052, 0.51, 4.5, 27], "600 K": [0.085, 0.37, 3.4, 24], "900 K": [0.98, 0.83, 2.9, 22]}, "third": {"300 K": [0.026, 0.25, 2.0, 8.7], "600 K": [0.034, 0.15, 1.4, 7.7], "900 K": [0.36, 0.31, 1.1, 7.2]}}, "undoped_seebeck_coefficient_microvolt_per_K": {"300 K": -106, "600 K": -102, "900 K": -102}, "undoped_seebeck_coefficient_with_scattering_by_density_of_states_microvolt_per_K": {"300 K": -277, "600 K": -195, "900 K": -159}, "undoped_seebeck_coefficient_by_axis_microvolt_per_K": {"best conducting": {"300 K": 409, "600 K": 176, "900 K": 77}, "second": {"300 K": -587, "600 K": -354, "900 K": -263}, "third": {"300 K": -449, "600 K": -302, "900 K": -247}}, "undoped_conductivity_over_relaxation_time_1e18_per_ohm_m_s": {"300 K": 0.00016, "600 K": 0.087, "900 K": 0.86}, "undoped_conductivity_over_relaxation_time_by_axis_1e18_per_ohm_m_s": {"best conducting": {"300 K": 0.00022, "600 K": 0.12, "900 K": 1.2}, "second": {"300 K": 0.00018, "600 K": 0.1, "900 K": 1.0}, "third": {"300 K": 7.3e-05, "600 K": 0.038, "900 K": 0.37}}, "undoped_carriers_of_each_sign_per_cm3": {"300 K": 810000000000000.0, "600 K": 6.2e+17, "900 K": 7.7e+18}, "fermi_level_below_the_valence_band_top_eV": {"300 K": [-0.09, -0.03, 0.05, 0.18], "600 K": [-0.24, -0.13, -0.01, 0.17], "900 K": [-0.28, -0.24, -0.08, 0.15]}, "conductivity_mass_in_electron_masses": {"300 K": [0.33, 0.33, 0.38, 0.73], "600 K": [0.49, 0.49, 0.53, 0.83], "900 K": [0.65, 0.65, 0.67, 0.92]}, "seebeck_mass_in_electron_masses": {"300 K": [1.3, 1.4, 1.6, 0.89], "600 K": [1.5, 1.5, 1.5, 1.2], "900 K": [1.5, 1.5, 1.4, 1.4]}, "highest_power_factor_over_relaxation_time_1e10_W_per_m_K2_s": {"300 K": 22, "600 K": 36, "900 K": 47}, "doping_at_that_power_factor_per_cm3": {"300 K": 1e+20, "600 K": 2e+20, "900 K": 4e+20}, "seebeck_coefficient_at_that_power_factor_microvolt_per_K": {"300 K": 145, "600 K": 179, "900 K": 177}, "gap_of_these_bands_eV": 0.53}, "structure": {"cell": {"a": 8.567, "b": 4.177, "c": 9.691, "beta": 102.17}, "sites": [["Ag", "2e", 0.07, 0.25, 0.0906], ["Sn", "2e", 0.2111, 0.25, 0.7796], ["As", "2e", 0.6828, 0.25, 0.6139], ["Te", "2e", 0.1002, 0.25, 0.3812], ["Te", "2e", 0.5656, 0.25, 0.338], ["Te", "2e", 0.7236, 0.25, 0.9823]], "relaxed_in": "r²SCAN+rVV10", "starting_structure": "a calculated one from the Alexandria database"}, "ground_state": {"method": "r²SCAN+rVV10", "program": "dft", "energy_above_hull_meV_per_atom": 70, "magnetic_order": "none"}, "notes_on_the_results": {"notes": ["The bands are r²SCAN's, corrected by a fit to HSE06's own levels at 48 k-points. Near the edges the fit misses a point that is left out of it by about 7 meV, on average.", "The bands have a gap of 0.53 eV, against a gap of 0.37 eV in r²SCAN with spin–orbit coupling. HSE06 was made self-consistent on a thin k-mesh, which can widen a narrow gap by about 0.05 eV.", "Within 0.3 eV of their top, the valence bands have maxima at a point near k = (0.17, 0.05, −0.23) (4 valleys), at a point near k = (0.19, 0, 0.19) (2 valleys, 0.06 eV lower), at a point near k = (0.38, 0.15, −0.17) (4 valleys, 0.08 eV lower), at a point near k = (0, 0.31, 0.5) (2 valleys, 0.25 eV lower) and further off at other points. Here k is in the reciprocal axes of the conventional cell. Valleys with a barrier of under 15 meV between them count as one. Where two bands cross, the interpolation can make the crossing look like a valley.", "The sums count the calculated bands' states within 1.2 eV of the band edges, with BoltzTraP2's limit on the Fermi function's argument (fd._FD_XMAX) set to 60. For the second set, our script finds the mean squared velocity at each energy in bins of 0.005 meV, on up to eight randomly shifted k-meshes.", "BoltzTraP2 interpolated the bands from 3,486 k-points that symmetry leaves distinct, and misses further points near the edges by about 1 meV. The crystal's lattice planes lie up to 9.5 Å apart, so each k-point near a band edge was put on a line of 16 across the zone, at right angles to those planes. As a check, the sums were repeated with lines of half as many, and with a Fourier series that is smoother from one line to the next, each time with other random shifts. That changes the given tables of Seebeck coefficients and conductivities by 3% or less, with a coefficient's size taken as at least 86 μV/K and at most 500.", "The undoped crystal's own electrons and holes change the coefficient by 10 μV/K or more up to 10¹⁸ per cm³ at 600 K and up to 10¹⁹ at 900 K, and the second set's often at heavier doping and lower temperature too. Those values, of which some even have their sign reversed, hang on the gap, and on giving electrons and holes the same relaxation time."]}, "run_times": {"this_property": ["r²SCAN single point, 2 runs (12 atoms): 14 s (30 k-points) and 24 s (120 k-points) on 4 vCPUs (AMD EPYC).", "r²SCAN single point with band energies, 4 runs (12 atoms, 72 k-points): from 13 s (bands at 63 k-points) to 19 s (bands at 137 k-points) on 16 vCPUs (AMD EPYC), summing to 58 s.", "r²SCAN+SOC single point with band energies, 16 runs (12 atoms, 60 k-points): from 19 s (bands at 23 k-points) to 89 s (bands at 67 k-points) on 16 vCPUs, summing to 16 min.", "Gaussian-process model of a hybrid's correction to the bands, 4 runs: 3 to 6 s each on 4 vCPUs (Intel Xeon), summing to 19 s.", "HSE06+SOC single point with band energies, 4 runs (12 atoms, 12 k-points, light settings): from 1.8 min (bands at 9 k-points) to 3.1 min (bands at 12 k-points) on 32 vCPUs (Intel Xeon), summing to 9.8 min.", "r²SCAN+SOC single point with band energies, 34 runs (12 atoms, 60 k-points): from 47 s (bands at 81 k-points) to 3.1 min (bands at 80 k-points) on 16 vCPUs (Intel Xeon), summing to 67 min.", "BoltzTraP2, band interpolation and Boltzmann transport, 2 runs (12 atoms, 10 bands): 2.1 min (2,485 irreducible k-points) and 2.3 min (3,486 irreducible k-points) on 16 vCPUs.", "BoltzTraP2, band interpolation and Boltzmann transport (12 atoms, 10 bands, 3,486 irreducible k-points): 94 s on 4 vCPUs (AMD EPYC).", "BoltzTraP2, band interpolation and search for valleys (12 atoms, 10 bands, 764 irreducible k-points): 34 s on 4 vCPUs (AMD EPYC).", "Together these used 29 vCPU-hours."]}}